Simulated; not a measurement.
{"formula": "Rb2Y2NpSe6", "space_group": "C2/m", "property": "magnetic ordering temperature, exchange couplings and magnons", "method": {"name": "r²SCAN+rVV10 fit to collinear orders' energies, with a classical Monte Carlo", "program": "The DFT code and UppASD 6.0.2", "known_error": "Our tests had too few crystals with such spins to give its error."}, "notes": ["These values belong to the calculated collinear order, which may well not be the real one, and another order would have others.", "The couplings are from the energies of collinear orders, with the relaxed crystal held. 10 runs were made, in cells of up to 22 atoms. The k-meshes have 12 to 18 points.", "The Curie–Weiss temperature is much rougher than an ordering temperature, and can have the wrong sign where couplings compete.", "With the same couplings, quantum spins S would have mean-field and Curie–Weiss temperatures (S + 1)/S times as large as these classical ones.", "The remaining notes are on the crystal's structure and ground state.", "A partly filled 5f shell has several states in r²SCAN, and a calculation can end in one that is up to 0.1 eV per atom above the lowest, with another gap and another ranking of the magnetic orders.", "The ground state's moments on neptunium are the spins alone, without the orbital moments that spin–orbit coupling brings. The real moments on neptunium, and their order, may be quite different, or they may vanish.", "r²SCAN puts the filled 5f levels of neptunium too high and the empty ones too low, so the real gap may be much wider than r²SCAN's.", "With spin–orbit coupling a gap in r²SCAN+rVV10 is usually too narrow, so it needn't be nearer the real one than the gap without.", "r²SCAN+rVV10 can choose the wrong magnetic order, or give one to a crystal that really has none."], "caution": "Some of these results are doubtful; see the notes after them.", "values": {"neel_temperature_K": null}, "structure": {"cell": {"a": 7.185, "b": 12.439, "c": 8.402, "beta": 106.81}, "sites": [["Rb", "4g", 0, 0.1686, 0], ["Y", "4h", 0, 0.3334, 0.5], ["Np", "2c", 0, 0, 0.5], ["Se", "4i", 0.2638, 0, 0.306], ["Se", "8j", 0.2305, 0.1645, 0.6943]], "relaxed_in": "r²SCAN+rVV10", "starting_structure": "a calculated one from the Alexandria database"}, "ground_state": {"method": "r²SCAN+rVV10", "program": "dft", "energy_above_hull_meV_per_atom": 11, "magnetic_order": "antiferromagnetic"}, "notes_on_the_results": {"notes": ["Because of the f moments of Np, none of the figures below is given as a value.", "They are fitted to E = −Σ J e·e over pairs of unit vectors, so a positive J favours parallel spins. There are 4 couplings, out to 9.3 Å, which take in those of longer bonds. Of the couplings, 2 are too small to tell from none, and taken as none. The fit misses the energies by 0.04 meV per spin, where those energies span 1.0 meV per spin. So large a misfit could hide weak couplings that matter, so the results are rough. The spins are Np 3.0 μB, by the orders' net moments. Spin–orbit coupling is left out, and the functional describes the f moments of Np badly, so what follows may be far from the truth.", "The chief couplings in meV, each with the first atom's number of such neighbours and how their spins lie: Np–Np −0.25 (4 at 7.18 Å, half opposed), −0.23 (2 at 7.18 Å, opposed).", "All of one atom's couplings add up to: Np +0.45 meV. In such a sum each counts as positive where it favours this order. In the model, parallel spins lie 0.95 meV per spin above this order, with the structure held.", "Cooled in UppASD, the model ends in a spiral or canted state, 0.14 meV per spin below this order. That gain is 38.1% of the cooled state's energy. In that state the Np–Np pairs at 7.18 Å that are parallel in this order have a mean cosine of −0.50, and the Np–Np pairs at 7.18 Å that are opposed in this order have a mean cosine of −0.50.", "In a classical Monte Carlo (UppASD) the cooled state orders at 0.84 K, against 2.8 K in mean field. That state isn't the collinear order that was calculated. In one direction its order has next to no stiffness, since its layers or chains are hardly coupled or since couplings cancel, and a lone layer or chain of such spins never quite orders. So the Monte Carlo's figure is only an estimate: the temperature at which the order spreads across the finite sample that was simulated, or across one of its layers. Whether and where the real crystal orders would depend on its anisotropy and on quantum fluctuations, which are left out. The Curie–Weiss temperature is −5.6 K for these classical spins.", "The remaining notes are on the crystal's structure and ground state.", "The spins lie 7.2 Å or more apart and hardly couple, so they would be paramagnetic at all but the lowest temperatures.", "The ground state's band edges weren't searched for again with spin–orbit coupling, so its gap with that may be too wide."]}, "run_times": {"this_property": ["r²SCAN+rVV10 single point, 10 runs (22 atoms, spin-polarised): from 96 s (16 k-points) to 4.6 min (18 k-points) on 16 vCPUs (Intel Xeon), summing to 27 min.", "UppASD, classical Heisenberg Monte Carlo temperature scan with the model's ground state (2 spins and 6 couplings per cell, supercells of some thousands of spins): 54 s on 16 vCPUs (AMD EPYC).", "Together these used 7.5 vCPU-hours."]}}